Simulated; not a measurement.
{"property": "binding energies and charge levels of a defect pair", "host": "4H-SiC", "formula": "SiC", "space_group": "P6_3mc", "defect": "B on a site of Si next to O on a site of C", "symbol": "B_Si–O_C", "method": "The defects' values and the gaps are calculated by DFT, and not measured. The main ones are the hybrid HSE06's, with r²SCAN's beside them where those were obtained. The program is the DFT code, a plane-wave PAW code, at 420 eV, with one mean-value k-point in each supercell. In every functional the cell is held at r²SCAN's lattice, and the host's sites and the distances between them are r²SCAN's. At each charge r²SCAN relaxed many starts in the small cell (sites, bonds made or broken, spins and random moves), and the best of those in the main cell. HSE06 then relaxed the best few at the charges that might be stable, with further starts where a carrier might settle on one atom. In the main cell the lowest states' energies add r²SCAN's change from that k-point to a 2×2×2 mesh. Charged cells have Kumagai and Oba's correction (Phys. Rev. B 89, 195205), by our own code, with the static permittivity. Band edges are the perfect crystal's in the same functional, a hybrid's from a coarse mesh plus r²SCAN's change to a fine one, and they aren't shifted to the measured gap. As a check of the size, r²SCAN's lowest structures were relaxed again in the large cell. There is no spin–orbit coupling, dispersion term or vibrational energy. Each run's spin is collinear and fixed. Open shells with no net spin were tried only on dangling bonds in a covalent crystal, or where some moments had turned over by themselves. Holes on separate anions were mostly tried only with parallel spins, so their net spin is undecided.", "known_error": "Against 60 measured levels of pairs, most of them in Si and none a deep one in an oxide, this method's HSE06 missed by 0.09 eV on average and by at most 0.42, so close levels or spins may be in the wrong order, and 14 of the 60 came out metastable or at or beyond a band's edge. Against 18 measured binding energies HSE06 missed by 0.21 eV on average and by at most 0.74, nearly always binding too strongly. Other functionals' values weren't checked against measurements. Levels in wide-gap oxides and nitrides are probably less sure, since they move with the share of exact exchange. The large cell moved about 95% of r²SCAN's levels and bindings by 0.09 eV or less, though it tends to move a layered host's further. Searching 61 defects again, with three times the random moves, found a lower state in HSE06 for 5 of them, by 0.2 to 0.5 eV, and at 7 of 183 stable charges.", "definitions": "The two parts are nearest neighbours of their kinds of site, and an interstitial lies beside its partner or on an atom beside it. A binding energy is the separate parts' energy less the pair's, so it's positive where they attract. At a fixed charge the parts share it in the cheapest way that their counted states allow, which may leave a hole (h⁺) or an electron (e⁻) to the crystal. At a given Fermi level each has its own stable charge, and electrons come and go at that level. A neutral defect is the lowest of its neutral state and its charged ones with their carriers given to the crystal, at the band's edge or self-trapped. Each charge has the lowest sites, shape and spin that were found for it, so a level may join states on unlike sites. Levels are thermodynamic. Stable charges, structures and unlabelled values are HSE06's. A level at or just beyond an edge is of a localised state, and may lie inside the real gap, above all where HSE06's is too narrow. Another functional's values are for the same charges, from its own valence band, and may lie outside its own gap. They're left out where no such state was obtained in it, or its lowest isn't counted. A state isn't counted if a carrier has over 30% of its weight spread on the far half of the atoms, so shallow, hydrogen-like levels are missing, and such a donor or acceptor shows as charged across the gap. Nor is one in which the host breaks down at an extreme charge, by joining its anions with more holes than the parts bring or by further atoms leaving their sites, though most that have a milder charge's shape do count, as do most pairs with v_O at +2. Such states weren't searched in full. A state's energy is its cell's less the perfect cell's, with its electrons exchanged at the valence band's top and no reservoir for its atoms. Its nearest atoms are in Å from its middle. An atom's moment is the spin in its share of the cell, which can be a neighbour's dangling bond's. A small v is a vacancy.", "notes_with_values_in_HSE06_unless_they_name_another_method": ["Some of these results are doubtful; see the notes after them."], "band_gap_eV": {"HSE06": 3.14, "r2SCAN": 2.6}, "binding_energies": {"at_fixed_charge": [{"reaction": "B_Si(-1) + O_C(+2) → B_Si–O_C(+1)", "binding_eV": {"HSE06": 2.48, "r2SCAN": 2.47, "r2SCAN_in_the_large_cell": 2.45}}, {"reaction": "B_Si(-1) + O_C(+1) → B_Si–O_C(0)", "binding_eV": {"HSE06": 1.72, "r2SCAN": 1.75, "r2SCAN_in_the_large_cell": 1.77}}], "by_fermi_level_in_HSE06": [{"fermi_level": "the valence band's top", "reaction": "B_Si(0) + O_C(+2) + e⁻ → B_Si–O_C(+1)", "binding_eV": {"HSE06": 2.18}}, {"fermi_level": "mid-gap", "reaction": "B_Si(-1) + O_C(+2) → B_Si–O_C(+1)", "binding_eV": {"HSE06": 2.48}}, {"fermi_level": "the conduction band's bottom", "reaction": "B_Si(-1) + O_C(0) → B_Si–O_C(0) + e⁻", "binding_eV": {"HSE06": 0.92}}], "between_neutral_defects_in_HSE06": {"binding_eV": {"HSE06": 3.76}, "with_their_carriers_in_the_crystal": []}, "further_apart_in_r2SCAN": {"charge": 1, "about": "Some pairings beyond nearest neighbours, on the nearest pair's kinds of site, each relaxed once at its spin, with no search. A negative energy means that it's bound more strongly.", "pairings": [{"sites_apart_Å": 3.61, "energy_above_the_nearest_pair_eV": {"r2SCAN": 1.65}}]}}, "stable_charges_in_HSE06": [1, 0], "charge_transition_levels": [{"transition": "(+1/0)", "above_valence_band_eV": {"HSE06": 2.87, "r2SCAN": 2.4, "r2SCAN_in_the_large_cell": 2.36}, "below_conduction_band_in_HSE06_eV": 0.27}], "levels_at_or_just_beyond_an_edge_in_HSE06": [{"transition": "(0/-1)", "above_valence_band_eV": {"HSE06": 3.23, "r2SCAN": 2.76, "r2SCAN_in_the_large_cell": 2.61}, "below_conduction_band_in_HSE06_eV": -0.09}], "parts_alone": {"B_Si": {"stable_charges_in_HSE06": [0, -1], "charge_transition_levels": [{"transition": "(0/-1)", "above_valence_band_eV": {"HSE06": 0.29}, "below_conduction_band_in_HSE06_eV": 2.85}], "levels_at_or_just_beyond_an_edge_in_HSE06": [{"transition": "(+1/0)", "above_valence_band_eV": {"HSE06": -0.08}, "below_conduction_band_in_HSE06_eV": 3.22}]}, "O_C": {"stable_charges_in_HSE06": [2, 1, 0], "charge_transition_levels": [{"transition": "(+2/+1)", "above_valence_band_eV": {"HSE06": 2.12, "r2SCAN": 1.69, "r2SCAN_in_the_large_cell": 1.68}, "below_conduction_band_in_HSE06_eV": 1.02}, {"transition": "(+1/0)", "above_valence_band_eV": {"HSE06": 2.33, "r2SCAN": 1.97, "r2SCAN_in_the_large_cell": 1.96}, "below_conduction_band_in_HSE06_eV": 0.81}]}}, "states": [{"method": "HSE06, with r²SCAN's change to the finer mesh in its energy", "charge": 1, "stable_for_fermi_levels_eV": [0.0, 2.87], "net_spin_μB": 0, "structure": "One B lies 0.48 Å from a 4-fold site of Si, with 3 C at 1.63 Å. One O lies 0.34 Å from a 4-fold site of C, with 3 Si at 1.84 Å. Those two atoms are 2.70 Å apart.", "energy_eV": {"HSE06": 163.273}, "of_which_Kumagai_Oba_correction_eV": 0.102, "nearest_atoms": ["B 0.00 1.27 0.46", "O 0.00 -1.27 -0.46", "C -1.40 1.67 -0.26", "C 1.41 1.68 -0.26", "C 0.00 0.87 2.04", "Si 1.56 -1.92 0.28", "Si -1.56 -1.92 0.28", "Si 0.00 -1.01 -2.28"], "next_state_found": {"method": "HSE06, with r²SCAN's change to the finer mesh in its energy", "higher_by_eV": {"HSE06": 0.11}, "net_spin_μB": 0, "structure": "One B lies 0.48 Å from a 4-fold site of Si, with 3 C at 1.63 to 1.64 Å. One O lies 0.31 Å from a 4-fold site of C, with 3 Si at 1.84 to 1.86 Å. Those two atoms are 2.68 Å apart."}}, {"method": "HSE06, with r²SCAN's change to the finer mesh in its energy", "charge": 0, "stable_for_fermi_levels_eV": [2.87, 3.14], "net_spin_μB": 1, "structure": "One B lies 0.55 Å from a 4-fold site of Si, with 3 C at 1.65 to 1.66 Å. One O lies 0.37 Å from a 4-fold site of C, with 3 Si at 1.82 to 1.84 Å. Those two atoms are 2.80 Å apart. Its largest moments, in μB, are 0.30 on B.", "energy_eV": {"HSE06": 166.141}, "of_which_Kumagai_Oba_correction_eV": 0, "nearest_atoms": ["B -1.14 -0.66 0.48", "O 1.14 0.66 -0.48", "C -0.74 -0.42 2.06", "C -2.16 0.40 -0.28", "C -0.73 -2.07 -0.28", "Si 0.89 0.51 -2.28", "Si 0.89 2.32 0.27", "Si 2.46 -0.39 0.27", "Si -2.24 -1.30 2.77", "Si -3.75 -0.42 0.30", "Si -2.24 -3.04 0.30"], "next_state_found": {"method": "HSE06, with r²SCAN's change to the finer mesh in its energy", "higher_by_eV": {"HSE06": 0.16}, "net_spin_μB": 1, "structure": "One O lies on a 4-fold site of C, with 3 Si at 1.85 to 1.86 Å. One B lies 0.46 Å from a 4-fold site of Si, with 3 C at 1.64 Å. Those two atoms are 2.64 Å apart. Its largest moments, in μB, are 0.11 on B."}}, {"method": "HSE06, with r²SCAN's change to the finer mesh in its energy", "charge": -1, "stable_for_fermi_levels_eV": null, "net_spin_μB": 0, "structure": "One B lies 0.49 Å from a 4-fold site of Si, with 3 C at 1.64 to 1.65 Å. One O lies 0.32 Å from a 4-fold site of C, with 3 Si at 1.83 to 1.86 Å. Those two atoms are 2.70 Å apart.", "energy_eV": {"HSE06": 169.369}, "of_which_Kumagai_Oba_correction_eV": 0.194}, {"method": "HSE06, with r²SCAN's change to the finer mesh in its energy", "charge": -2, "stable_for_fermi_levels_eV": null, "net_spin_μB": 1, "structure": "One B lies 0.56 Å from a 4-fold site of Si, with 3 C at 1.65 to 1.66 Å. One O lies 0.40 Å from a 4-fold site of C, with 2 Si at 1.68 Å. Those two atoms are 2.74 Å apart. Of the host's other atoms, these have drawn together: Si–Si from 3.08 to 2.53 Å, Si–Si from 3.08 to 2.54 Å and Si–Si from 3.08 to 2.54 Å. Its largest moments, in μB, are 0.31 on B.", "energy_eV": {"HSE06": 172.93}, "of_which_Kumagai_Oba_correction_eV": 0.699}], "search": {"charges_tried": [-3, -2, -1, 0, 1, 2, 3], "r2SCAN_relaxations_in_the_small_cell": 396, "r2SCAN_relaxations_in_the_main_cell": 25, "HSE06_relaxations": 12}, "host_crystal": {"lattice": "relaxed in r²SCAN", "primitive_cell_Å": ["3.0775 0.0000 0.0000", "-1.5388 2.6652 0.0000", "0.0000 0.0000 10.0765"], "atoms_Å": ["Si 0.0000 0.0000 10.0762", "Si 0.0000 0.0000 5.0380", "Si 0.0000 1.7768 2.5194", "Si 1.5388 0.8884 7.5577", "C 0.0000 0.0000 1.8885", "C 0.0000 0.0000 6.9268", "C 0.0000 1.7768 4.4143", "C 1.5388 0.8884 9.4526"], "static_permittivity_in_r2SCAN_xx_yy_zz": [9.7, 9.7, 10.4], "supercells": {"small": {"atoms": 96, "nearest_image_Å": 10.7}, "main": {"atoms": 160, "nearest_image_Å": 12.3, "matrix": [[0, 4, 0], [2, -1, -1], [-5, -2, 0]], "k_point": [0.188, 0.145, 0.25]}, "large": {"atoms": 320, "nearest_image_Å": 15.9}}}, "notes_on_the_results": {"notes_with_values_in_HSE06_unless_they_name_another_method": ["B_Si–O_C(-1) moves, in r²SCAN, by -0.20 eV in the large cell, so its energy isn't converged with the size."]}, "run_times": ["search of many r²SCAN relaxations, four at a time, in the small cell, 11 runs (96 atoms): 499 to 1,187 s each on 16 vCPUs (AMD EPYC, Intel Xeon).", "r²SCAN relaxation, in the main cell, 27 runs: 27 to 151 s each on 8 vCPUs (AMD EPYC, Intel Xeon).", "HSE06 band edges, in the primitive cell (8 atoms): 8 s on 32 vCPUs (AMD EPYC).", "r²SCAN band edges, in the primitive cell, 2 runs (8 atoms): 6 to 10 s each on 32 vCPUs (AMD EPYC).", "HSE06 relaxation, in the main cell, 13 runs: 5 to 8 s each on one H100.", "r²SCAN single point, in the main cell on 2×2×2 k-points, 24 runs: 30 to 100 s each on 16 vCPUs (AMD EPYC, Intel Xeon).", "r²SCAN single point, in the main cell, 10 runs: 21 to 48 s each on 8 vCPUs (AMD EPYC).", "r²SCAN relaxation, in the large cell: 31 s on 32 vCPUs (AMD EPYC).", "r²SCAN relaxation, in the large cell, 3 runs: 5 to 6 s each on one H100."]}